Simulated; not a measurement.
{"formula": "La8GeAs3Se4", "space_group": "R-3m", "property": "phonon-limited electrical resistivity", "method": {"name": "Harmonic phonons and their coupling to the electrons by linear response in r²SCAN, without spin–orbit coupling, and then the Boltzmann equation, whose result our own script scales to the converged plasma energy", "program": "dft", "known_error": "In our tests it gave 0.35 to 1.6 times the measured resistivities of 37 compounds, and typically 0.85 times."}, "notes": ["The mesh of phonons stands for a supercell 12 Å wide. The electrons' smearing of 0.4 eV, with which the phonons were calculated, can hide a weak charge-density wave. For the sums over the Fermi surface, the phonons and their coupling were interpolated onto a much denser mesh.", "The resistivity that is given without an axis is the inverse of the conductivity's mean over directions, the mean free path is a mean too, and the plasma energy a root mean square.", "In our tests on 20 superconductors, λ in r²SCAN was typically 1.5 times the value inferred from experiment."], "caution": "Some of these results are doubtful; see the notes after them.", "values": {"resistivity_300K_microohm_cm": 23, "resistivity_by_axis_300K_microohm_cm": {"a": 22, "c": 23}, "resistivity_rise_300K_percent_per_K": 0.35, "resistivity_77K_microohm_cm": 3.9, "resistivity_of_8nm_wire_along_best_of_three_axes_300K_microohm_cm": 54, "current_weighted_mean_free_path_300K_nm": 11, "drude_lifetime_300K_fs": 16, "electronic_thermal_conductivity_by_wiedemann_franz_300K_W_per_m_K": 32, "plasma_energy_eV": 3.7, "plasma_energy_by_axis_eV": {"a": 3.7, "c": 3.7}, "root_mean_square_fermi_speed_1e6_m_per_s": 0.68, "states_of_both_spins_at_fermi_level_per_eV_per_atom": 0.34, "electron_phonon_coupling_lambda": 0.23, "transport_electron_phonon_coupling": 0.27, "phonon_energy_below_which_half_of_the_transport_coupling_lies_meV": 15, "phonon_energy_below_which_half_of_the_resistivity_at_77K_lies_meV": 14}, "structure": {"cell": {"a": 8.691, "c": 21.285}, "sites": [["La", "6c", 0, 0, 0.253], ["La", "18h", 0.1658, 0.8342, 0.0803], ["Ge", "3a", 0, 0, 0], ["As", "9e", 0.5, 0, 0], ["Se", "3b", 0, 0, 0.5], ["Se", "9d", 0.5, 0, 0.5]], "relaxed_in": "r²SCAN+rVV10", "starting_structure": "a calculated one from the Alexandria database"}, "ground_state": {"method": "r²SCAN+rVV10", "program": "dft", "energy_above_hull_meV_per_atom": 1, "magnetic_order": "none"}, "notes_on_the_results": {"notes": ["The values aren't for the structure given, but for the one to which it relaxes again in r²SCAN without dispersion forces, where its volume is 1.3% larger.", "In μΩ cm, the resistivity is 1207 times the transport coupling, λ_tr, over the square of the plasma energy in eV, times 0.97 for how fully 300 K excites the phonons, and times 0.99 for the rest: the current favours the states that scatter least, and the bands change within kT of the Fermi level. The rise with temperature and the value at 77 K are by Ziman's formula, which at 77 K lay 10 to 80% above the full Boltzmann equation in our tests.", "The wire is a square one along a, the best of three directions at right angles, whose walls scatter every electron diffusely. Wires in other directions may differ: in our two tests on cubic metals, they gave up to 7% more in NiAl, and about twice as much in ReO₃.", "The mean free path isn't scaled to the converged plasma energy, and its convergence with the mesh for the Fermi surface wasn't checked. With an eighth of the points on the mesh for the Fermi surface, the resistivity comes out 2% lower, and changes by up to 2% along single directions, and the wire's differs by 1%. The full mesh's density of states is within 3% of the converged one. The phonons' own mesh wasn't refined. At q = (0, 0, 1.5) and q = (0.5, 0, 0.5) in the reciprocal axes of the cell that is given, where a distortion would double the primitive cell, the phonons are merely interpolated, so an instability there could be missed."]}, "run_times": {"this_property": ["r²SCAN single point (16 atoms, 3×3×3 k-mesh): 13 s on 4 vCPUs (Intel Xeon).", "r²SCAN single point (16 atoms, 6×6×6 k-mesh): 21 s on 16 vCPUs (Intel Xeon).", "r²SCAN relaxation (16 atoms, 108 k-points, 5 steps): 8 s on 16 vCPUs (AMD EPYC).", "r²SCAN DFPT electron–phonon coupling with its ground state, Boltzmann resistivity and Eliashberg equations (16 atoms, 108 k-points, 4-point q-mesh, 2,048-point fine k- and q-mesh): 1.8 h on 60 vCPUs (Intel Xeon).", "Together these used 106 vCPU-hours."]}}